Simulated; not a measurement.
{"formula": "Y6ReO12", "space_group": "R-3", "property": "orbital make-up of the electronic states", "method": {"name": "r²SCAN, with Löwdin's projections of the states", "program": "our DFT code", "known_error": "In our tests on 61 crystals, our DFT code and VASP agreed within 0.05 eV on a centre and 1 point on a share nine times in ten, but another choice of orbitals often changes a share by 10 to 60% of itself, and typically moves a centre by 0.1 eV, or by 0.3 for an early metal's d and 0.7 for a metal's p."}, "notes": ["Our DFT code projects the states on free atoms' orbitals, made orthogonal by Löwdin's method, and our own script averages over energy, so counts and shares are approximate.", "A shell's centre is the mean energy of the middle 80% of its filled states, over all its element's atoms, and its marks are the means around their 10% and 90% points. Its count includes its share of the bonds, so a formally empty shell has one too.", "What a shell has below the lowest energy that is counted, as in the 2s bands of N, O and F, is left out, so its count can be short.", "Energies are from the valence-band top, and states are counted down to −12 eV. A shell may have gaps between its marks, so its centre is a mean and needn't be a level. Weight in a distant band can pull a mark far out, and the centre too.", "The shares of the highest filled and the lowest empty state are means over any states that are degenerate with them. Those within 0.3 eV can differ, since a flatter band nearby can outweigh that state.", "The rest of the states lies in shells that aren't named, such as most elements' outer s, or in no orbital, as between the atoms. Most metals' empty p shells aren't projected on, so their neighbours' counts and shares take in part of that weight.", "The d shell of Y is wide enough to take in part of the neighbours' states, so its weight in the filled states can be too high.", "These states are calculated without spin–orbit coupling, which would split Re 5d.", "The remaining notes are on the crystal's structure and ground state.", "The magnetic orders were compared without spin–orbit coupling, which is strong on Re, and can change which is lowest.", "r²SCAN can choose the wrong magnetic order, or give one to a crystal that really has none."], "caution": "The crystal's structure or ground state is in some doubt; see the notes after the results.", "values": {"filled_shells": {"Y 4d": {"electrons_per_atom": 1.2, "centre_eV": -4.06, "lower_mark_eV": -5.7, "upper_mark_eV": -2.8}, "Re 5d": {"electrons_per_atom": 4.0, "centre_eV": -5.94, "lower_mark_eV": -7.0, "upper_mark_eV": -0.9}, "O 2p": {"electrons_per_atom": 4.9, "centre_eV": -3.67, "lower_mark_eV": -5.9, "upper_mark_eV": -2.3}}, "shares_within_0.3_eV_of_the_valence_band_top_percent": {"Re 5d": 54, "O 2p": 38, "Y 4d": 4, "the rest": 4}, "shares_within_0.3_eV_of_the_conduction_band_bottom_percent": {"Re 5d": 58, "O 2p": 33, "Y 4d": 5, "the rest": 4}, "shares_of_the_highest_filled_state_percent": {"Re 5d": 53, "O 2p": 39, "Y 4d": 4, "the rest": 4}, "shares_of_the_lowest_empty_state_percent": {"Re 5d": 59, "O 2p": 30, "Y 4d": 7, "the rest": 4}, "other_spins_edge_below_the_valence_band_top_eV": 1.89, "other_spins_edge_above_the_conduction_band_bottom_eV": 0.33, "top_and_bottom_have_opposite_spins": false}, "structure": {"cell": {"a": 9.765, "c": 9.3}, "sites": [["Y", "18f", 0.0422, 0.2542, 0.6446], ["Re", "3a", 0, 0, 0], ["O", "18f", 0.0322, 0.2237, 0.4004], ["O", "18f", 0.0387, 0.1842, 0.89]], "relaxed_in": "r²SCAN", "starting_structure": "a calculated one from the Open Quantum Materials Database"}, "ground_state": {"method": "r²SCAN", "program": "our DFT code", "energy_above_hull_meV_per_atom": 0, "magnetic_order": "ferromagnetic", "kind_of_order_is_decided_in_this_method": false}, "notes_on_the_results": {"notes": ["The remaining notes are on the crystal's structure and ground state.", "The magnetic order is undecided, since the lowest states are too close to rank with confidence.", "Without a U, the gap in r²SCAN of a compound with moments on an open d shell can be several times too narrow."]}, "run_times": {"this_property": ["Our DFT code, r²SCAN single point with density of states (19 atoms, 5×5×5 k-mesh, 9×9×9 k-mesh for the density of states, spin-polarised): 38 s on 16 vCPUs (AMD EPYC)."]}}